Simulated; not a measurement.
{"formula": "TiSn7O16", "space_group": "Immm", "property": "point defect", "of": {"defect": "Al on Ti's site"}, "method": {"name": "HSE06 supercell at one k-point, with the atoms held where r²SCAN left them after a search in PBEsol, and corrected for its size", "program": "VASP 6.6.1, with our DFT code for the band gap and the permittivities, and pydefect 0.10.1 for the correction", "known_error": "Only two deep acceptors' levels were checked, which were 0.06 and 0.13 eV deeper than measured; it binds localised holes less deeply than our study in r²SCAN, by up to 2 eV in the widest gaps."}, "notes": ["Charges from +1 to −1 were calculated, in a supercell of 96 atoms whose images lie 9.5 Å apart. There, at one mean-value k-point, away from Γ, VASP relaxed six defect structures with PBEsol, and then, with r²SCAN, the best at each charge that the defect held. A relaxation stops, often at its first step in the second functional, once it is predicted to gain under 4 meV more in the first or 8 meV in the second, and that gain is counted. One that runs out of steps may have up to 50 meV left. The size correction (after Kumagai and Oba) uses a static permittivity of 13.3 to 18.1 by axis.", "Only the nearest neighbours are listed, so longer bonds may be left out.", "In such a compound of Ti, HSE06's gap may be too wide as well as too narrow, and the levels' depths err with it.", "The remaining notes are on the crystal's structure and ground state.", "The gap in r²SCAN is typically 20 to 30% too narrow, by our tests."], "structure": {"cell": {"a": 6.7, "b": 6.708, "c": 12.692}, "sites": [["Ti", "2a", 0, 0, 0], ["Sn", "2c", 0.5, 0.5, 0], ["Sn", "4i", 0, 0, 0.2474], ["Sn", "4j", 0.5, 0, 0.1236], ["Sn", "4j", 0.5, 0, 0.3757], ["O", "4e", 0.2988, 0, 0], ["O", "4f", 0.1955, 0.5, 0], ["O", "8l", 0, 0.1904, 0.1189], ["O", "8l", 0, 0.1944, 0.374], ["O", "8m", 0.3058, 0, 0.2499]], "relaxed_in": "r²SCAN", "starting_structure": "an ordered model of a disordered alloy, made by putting other elements into a structure from the Materials Project or the Crystallography Open Database and relaxing it with the learned potential PET-OMat"}, "values": {"host_band_gap_eV": 3.39, "stable_charges": [0, -1], "further_charges_may_be_stable": true, "transition_levels": [{"charges": "0/-1", "above_valence_band_eV": 0.62, "below_conduction_band_eV": 2.77}]}, "ground_state": {"method": "r²SCAN", "program": "our DFT code", "energy_above_hull_meV_per_atom": 15, "magnetic_order": "none"}, "notes_on_the_results": {"notes": ["VASP then ran HSE06 on two of the defect's structures and on the perfect cell, with the atoms held. Those are the states that were stable in r²SCAN or might become so, and the hybrid hasn't tested any other charge. The valence-band top is the perfect cell's highest level, moved by r²SCAN's step from its k-point to the true top, and the gap of 3.4 eV is HSE06's by our DFT code. These values leave out spin–orbit coupling, which hardly changes the ground state's gap.", "As the Fermi level rises through the gap, the defect's charge goes from 0 to −1. (0/−1) lies 0.62 eV above the valence-band top and 2.77 eV below the conduction-band bottom. No positive state was found to be stable in the gap (but no starting structure put a second hole into the first one's distortion).", "Counting from the valence-band top, the study from r²SCAN's energies, in the same gap, has (0/−1) at 0.94 eV. That study's energy at a charge of 0 isn't plain r²SCAN's, whose self-interaction tends to spread a carrier. The trapped hole's energy is taken from its orbital, as calculated in the same structure without that carrier.", "At a charge of −1, it has 6 O at 1.95 to 1.98 Å, where Ti had 6 O at 1.98 to 2.00 Å. At a charge of 0, with one unpaired electron and 76% of the atoms' spin on one O, it has 6 O at 1.87 to 2.06 Å, where Ti had 6 O at 1.98 to 2.00 Å.", "With self-interaction taken out, the study in r²SCAN traps a hole 0.94 eV from the valence-band top, at a charge of 0. Methods can differ by half an eV or more on such a carrier, even on one structure."]}, "run_times": {"this_property": ["Our DFT code, r²SCAN single point (24 atoms, 32 k-points): 19 s on 4 vCPUs (Intel Xeon).", "Our DFT code, HSE06 single point (24 atoms, 32 k-points): 62 s on 16 vCPUs (AMD EPYC).", "Our DFT code, r²SCAN single point with band energies (24 atoms, 75 k-points, bands at 4 k-points): 23 s on 4 vCPUs (Intel Xeon).", "Our DFT code, r²SCAN DFPT Γ-point phonons, permittivity and Born charges with their ground state (24 atoms, 72 k-points, further k-points of its own for the field's response): 95 s on 16 vCPUs (AMD EPYC).", "pydefect, finite-size charge corrections, 15 runs: 2 to 5 s each on 4 vCPUs (AMD EPYC), summing to 46 s.", "Its runs, timed or not, include those on the perfect crystal, and the semilocal search for the defect's structures."]}}